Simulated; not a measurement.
{"series": "SiCl4* → SiCl3* + Cl* on NiSi₂(111)", "what_changes": "the layer that covers the face", "about": "These values are gathered from the members' own records, and the series may have further members that aren't given here. A pair of members is compared in the methods that have both. The methods disagree on it if two put it in opposite orders, each by more than any stated margin, and it's otherwise too close to tell if one is within that margin. Signs are counted likewise. A percentage is null where the mean size is within the margin. Agreement between methods doesn't show that they're right.", "quantities": [{"quantity": "the top above the free molecule, in eV", "methods_and_checks": ["Plane-wave PAW DFT. rev-vdW-DF2 made the structures and vibrations, from starts that learned potentials proposed, and r²SCAN+rVV10, optB88-vdW and RPBE are single points on those structures. optB88-vdW is close kin to rev-vdW-DF2, so their agreement shows little. RPBE has no dispersion, so it binds large fragments too weakly, to the slab and to each other. A star marks what is adsorbed. Energies are electronic, with no zero-point energy unless they say so. PET-MAD ran with D3 dispersion. A covered cell keeps its whole layer, and no barrier to getting through that is counted. Against 15 barriers of small molecules on Ru, Rh, Ir and NiAl, derived from measurements (three are those of functionals that match molecular beams, one of them RPBE), the mean absolute error was 0.41 eV (46% of the mean size) in rev-vdW-DF2, 0.50 (55%) in r²SCAN+rVV10, 0.35 (39%) in optB88-vdW and 0.16 (18%) in RPBE. On average rev-vdW-DF2 put the 7 from the gas 0.56 eV (77%) too low, the 5 splittings on the surface 0.29 eV (31%) too low and the 3 recombinations 0.28 eV (22%) too high. In rev-vdW-DF2, 29 differences between them of over 0.2 eV (0.87 on average) were 58% off, and 86% had the right sign. So rev-vdW-DF2 missed our pass mark (0.2 eV and 25%, with differences under 50% off and 85% right in sign). RPBE met it. Trends between faces are barely tested. No measured case had a halogen, a precursor or a large ligand, or was on Mo or a silicide. That check is of clean faces. Among spectators only two values were checked, water's binding among O on Ru and CO's barrier to burning among O on Rh (with 0.44 of a layer, against the measured 0.5), and the mean absolute error was 0.18 eV (20% of the mean size) in rev-vdW-DF2, 0.33 (37%) in r²SCAN+rVV10, 0.18 (21%) in optB88-vdW and 0.27 (30%) in RPBE. These are too few for a pass."], "members": [{"member": "none", "rev-vdW-DF2": 0.21, "r²SCAN+rVV10": 0.37, "optB88-vdW": 0.1, "RPBE": 1.28}, {"member": "PF3*, 2 in the cell, or 1.7 a nm²", "note": "On the lowest proposed path DFT couldn't converge this step's saddle, so the barrier is only an estimate, which may be too high or too low. Its own record lists doubts.", "rev-vdW-DF2": 0.01, "r²SCAN+rVV10": 0.17, "optB88-vdW": -0.16, "RPBE": 1.11}, {"member": "CH3*, 4 in the cell, or 3.5 a nm²", "note": "The saddle's mode hardly changes the reacting Si–Cl distance, so it's mainly another motion, such as a turn, a slide or an approach to the slab.", "rev-vdW-DF2": 0.45, "r²SCAN+rVV10": 0.67, "optB88-vdW": 0.28, "RPBE": 1.66}, {"member": "Cl*, 6 in the cell, or 5.2 a nm²", "rev-vdW-DF2": 0.76, "r²SCAN+rVV10": 0.9, "optB88-vdW": 0.62, "RPBE": 1.94}, {"member": "CO*, 9 in the cell, or 7.8 a nm²", "note": "On the lowest proposed path DFT couldn't converge this step's saddle, so the barrier is only an estimate, which may be too high or too low. Its own record lists doubts. ", "r²SCAN+rVV10": 0.67, "optB88-vdW": 0.57, "RPBE": 2.54}, {"member": "Si*, 15 in the cell, or 13.0 a nm²", "note": "The saddle's mode hardly changes the reacting Si–Cl distance, so it's mainly another motion, such as a turn, a slide or an approach to the slab. Its own record lists doubts.", "rev-vdW-DF2": 0.01, "r²SCAN+rVV10": 0.1, "optB88-vdW": -0.1, "RPBE": 1.09}, {"member": "Ni*, 18 in the cell, or 15.6 a nm²", "rev-vdW-DF2": -0.57, "r²SCAN+rVV10": -0.6, "optB88-vdW": -0.61, "RPBE": 0.57}, {"member": "Si*, 18 in the cell, or 15.6 a nm²", "rev-vdW-DF2": 0.19, "r²SCAN+rVV10": 0.3, "optB88-vdW": 0.12, "RPBE": 1.27}]}]}